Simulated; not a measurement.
{"material": "amorphous Sc₀.₉Sn₀.₁O₁.₅₅ on monolayer WS₂", "family": "amorphous insulators on monolayer channels", "design": {"channel": "WS2", "host": "Sc", "guest": "Sn", "share": 0.1, "nitrogen": 0}, "what": "one periodic stack of amorphous Sc₀.₉Sn₀.₁O₁.₅₅ and monolayer WS₂, with two interfaces", "formula": "Sc42Sn5W12H8O77S24", "method": "A stack is periodic, with one perfect trigonal prismatic sheet of 12 formula units between the two faces of a film of the insulator. The film was melted and quenched alone by the learned potential PET-MAD, with every mass set to 25 u, and four hydrogens on each face, which extra anions balance (two H₂O in an oxide). Restraints kept it within 21 Å, the anions apart, and each hydrogen on an anion near its face. That potential, with D3's dispersion, laid the sheet on the film and set the stack's height. Then r²SCAN+rVV10 relaxed its atoms for up to about eight steps at Γ, and r²SCAN at one other k-point lined up the sheet and the film's middle by the potentials at their atoms. The insulator's edges are medians over 6 cells of the glass alone, which PET-MAD quenched and r²SCAN relaxed. They are from PBE0 with 1/ε∞ of exact exchange, in one snapshot of PET-MAD's zero-point and 300 K vibrations. The sheet is cut from the 2H crystal, as r²SCAN+rVV10 relaxes that. Its edges are the free sheet's in HSE06, each moved as spin–orbit coupling moves r²SCAN's. The code is our DFT code, but for the crystal, the spin–orbit shifts and the glass's ε∞, which are VASP's.", "check_against_measurements": {"summary": "This method failed its check, against 20 barriers for holes by photoemission on MoS₂ and WS₂ of one or more layers. A change of insulator was 1.31 eV off (root mean square), where 0.5 was allowed and predicting no change gives 1.28. The values were 1.0 eV off, and the worst, one each of TiO₂ and ZnO, 2.5 eV. Three changes of channel on silica were 0.95 eV off, against 0.57. Six conduction edges by internal photoemission were from 0.4 eV too low to 1.4 eV too high. These figures are from before hydrogen was tethered to the anions in the melt. The channel's gap, which the barrier for electrons subtracts, is unchecked, as are the density, the permittivity and the bonds.", "properties": {}}, "caveats": ["The barriers rest on the dipoles of the film's faces, which the potential and the assumed amount of hydrogen set, and the standard errors leave that out. The potential feels no long-range field, and nothing keeps a film unpolarised. So a stack's barriers are for the film's middle, between faces whose own can differ by 2 eV. An insulator that is grown on a sheet may meet it quite differently, and its screening of the sheet's gap isn't included.", "A stack has a gap if r²SCAN gives it over 0.3 eV at its one k-point. The others are averaged in, and the mean is unsound if they are the majority.", "By our own rule, a cell is partly crystallised if its cations' strongest Bragg peak is over half a perfect crystal's. Glassy ones have 0.15 to 0.4 of it, and some lie between.", "The hybrid's gaps of these glasses can miss those of real films by about 2 eV either way. Silica's is 9.9 eV against a measured 8.9 (Afanas'ev and Stesmans, 2000).", "The quick quench leaves defects in some films, such as molecules of water, or silicon with under four anions."], "this_stack": {"electron_barrier_ev": 2.451, "hole_barrier_ev": 0.875, "r2scan_gap_at_one_k_point_ev": 0.928}, "mean_of_all_stacks": {"electron_barrier_ev": 2.176, "hole_barrier_ev": 1.15, "percent_with_a_gap": 75.0}, "partly_crystallised": false, "strongest_bragg_peak_of_the_cations": 0.199, "closest_pair_across_without_hydrogen": {"atoms": "S–Sn", "angstrom": 2.7}, "hydrogens_on_no_anion": 0, "oxygens_with_two_or_more_hydrogens": 1, "quench_ps": 15.0, "structure_from_learned_potential": {"lattice_angstrom": [[10.97, 0.0, 0.0], [-5.485, 9.5, 0.0], [0.0, 0.0, 22.678]], "sites_fractional": [["W", 0.1682, 0.6368, 0.0593], ["S", 0.8342, 0.304, 0.9903], ["S", 0.8344, 0.3035, 0.1288], ["W", 0.3352, 0.9702, 0.0584], ["S", 0.0003, 0.6361, 0.9913], ["S", 0.0019, 0.639, 0.1282], ["W", 0.1682, 0.1372, 0.0584], ["S", 0.8353, 0.8039, 0.9889], ["S", 0.835, 0.8045, 0.1268], ["W", 0.3339, 0.4706, 0.0584], ["S", 0.0026, 0.1389, 0.9892], ["S", 0.0009, 0.1372, 0.1268], ["W", 0.5017, 0.8038, 0.0586], ["S", 0.168, 0.4713, 0.9898], ["S", 0.1684, 0.4711, 0.1281], ["W", 0.5012, 0.305, 0.0589], ["S", 0.1686, 0.9707, 0.9891], ["S", 0.1701, 0.9705, 0.1263], ["W", 0.6682, 0.6377, 0.058], ["S", 0.334, 0.3033, 0.99], ["S", 0.334, 0.3041, 0.1277], ["W", 0.8359, 0.9706, 0.0576], ["S", 0.5005, 0.6375, 0.9896], ["S", 0.5019, 0.6373, 0.1269], ["W", 0.6689, 0.1376, 0.0594], ["S", 0.3348, 0.8033, 0.9899], ["S", 0.3358, 0.8052, 0.1277], ["W", 0.8338, 0.4698, 0.0597], ["S", 0.5021, 0.1375, 0.992], ["S", 0.5006, 0.1382, 0.1272], ["W", 0.0017, 0.8044, 0.0585], ["S", 0.6677, 0.4701, 0.9897], ["S", 0.6674, 0.4724, 0.1276], ["W", 0.0016, 0.3048, 0.0589], ["S", 0.6677, 0.9711, 0.9894], ["S", 0.6703, 0.9697, 0.1266], ["Sc", 0.5892, 0.6278, 0.3362], ["Sc", 0.8823, 0.1002, 0.6702], ["Sc", 0.5877, 0.6083, 0.8266], ["Sc", 0.5616, 0.3878, 0.7334], ["O", 0.6342, 0.2959, 0.2521], ["O", 0.7451, 0.3843, 0.5689], ["O", 0.8978, 0.1499, 0.7652], ["O", 0.7699, 0.8075, 0.3688], ["Sc", 0.8749, 0.5857, 0.7609], ["Sc", 0.4626, 0.9487, 0.516], ["Sc", 0.6331, 0.6929, 0.6738], ["Sn", 0.9535, 0.422, 0.5572], ["O", 0.3588, 0.9552, 0.853], ["Sc", 0.3363, 0.4417, 0.6813], ["O", 0.1848, 0.9079, 0.3982], ["O", 0.6828, 0.52, 0.3132], ["O", 0.9168, 0.6756, 0.5381], ["Sc", 0.781, 0.5641, 0.6137], ["Sc", 0.3171, 0.5958, 0.453], ["O", 0.1784, 0.6528, 0.7318], ["O", 0.2837, 0.8349, 0.305], ["O", 0.505, 0.6107, 0.429], ["O", 0.0632, 0.0913, 0.6987], ["Sc", 0.7767, 0.5133, 0.4769], ["O", 0.8606, 0.1544, 0.425], ["O", 0.3391, 0.279, 0.73], ["Sn", 0.2559, 0.0627, 0.4656], ["O", 0.0063, 0.5584, 0.2729], ["O", 0.562, 0.4736, 0.6449], ["O", 0.5196, 0.8272, 0.3517], ["Sc", 0.1913, 0.3245, 0.5416], ["O", 0.438, 0.4594, 0.8757], ["O", 0.4872, 0.855, 0.7604], ["O", 0.7022, 0.5162, 0.8047], ["O", 0.5176, 0.5597, 0.7453], ["Sc", 0.7263, 0.1885, 0.291], ["O", 0.2304, 0.8944, 0.5179], ["Sc", 0.18, 0.5988, 0.3036], ["O", 0.3564, 0.6413, 0.2516], ["O", 0.1777, 0.4596, 0.6203], ["O", 0.0399, 0.9731, 0.2316], ["O", 0.9855, 0.267, 0.5329], ["O", 0.317, 0.2095, 0.4017], ["O", 0.1376, 0.6019, 0.5257], ["Sc", 0.5379, 0.8408, 0.2662], ["O", 0.9646, 0.785, 0.3126], ["Sn", 0.0535, 0.4683, 0.6866], ["O", 0.9027, 0.2954, 0.6425], ["O", 0.8183, 0.6647, 0.6912], ["Sc", 0.1094, 0.2036, 0.7801], ["O", 0.1844, 0.3786, 0.4455], ["Sc", 0.6627, 0.209, 0.6316], ["Sc", 0.8804, 0.5742, 0.3301], ["O", 0.1479, 0.3506, 0.8502], ["O", 0.8331, 0.3414, 0.355], ["O", 0.8729, 0.3949, 0.47], ["Sn", 0.0057, 0.3526, 0.4003], ["O", 0.2438, 0.9558, 0.7253], ["Sc", 0.8009, 0.0726, 0.5163], ["O", 0.9456, 0.4384, 0.7699], ["O", 0.6161, 0.3728, 0.4181], ["O", 0.7706, 0.8732, 0.4848], ["O", 0.4413, 0.6532, 0.6546], ["O", 0.5658, 0.1311, 0.3487], ["O", 0.6383, 0.8093, 0.8404], ["O", 0.5542, 0.2226, 0.775], ["Sc", 0.963, 0.8697, 0.4032], ["Sc", 0.1555, 0.5176, 0.8081], ["Sc", 0.4066, 0.9254, 0.3776], ["O", 0.7793, 0.8874, 0.7078], ["O", 0.5977, 0.4942, 0.5148], ["Sn", 0.523, 0.1582, 0.8589], ["O", 0.6498, 0.0892, 0.5612], ["Sc", 0.67, 0.2138, 0.4265], ["Sc", 0.7175, 0.9521, 0.392], ["O", 0.7318, 0.3815, 0.6974], ["Sc", 0.1245, 0.7214, 0.4525], ["O", 0.3119, 0.1572, 0.2889], ["O", 0.6589, 0.086, 0.8324], ["O", 0.0484, 0.985, 0.4812], ["Sc", 0.212, 0.2447, 0.3375], ["O", 0.6145, 0.0042, 0.4509], ["O", 0.1411, 0.0734, 0.8265], ["Sc", 0.7053, 0.9603, 0.7755], ["O", 0.9184, 0.6579, 0.4185], ["Sc", 0.1689, 0.946, 0.3011], ["O", 0.9896, 0.5696, 0.6275], ["Sc", 0.4656, 0.8442, 0.8465], ["O", 0.7238, 0.7225, 0.5906], ["Sc", 0.3371, 0.8385, 0.707], ["Sc", 0.4708, 0.3322, 0.5788], ["O", 0.9813, 0.7898, 0.7792], ["Sc", 0.8638, 0.9001, 0.2862], ["Sc", 0.1748, 0.9234, 0.812], ["Sc", 0.3292, 0.6504, 0.5873], ["O", 0.4596, 0.1745, 0.6282], ["O", 0.3019, 0.6604, 0.8588], ["O", 0.3253, 0.2481, 0.5115], ["Sc", 0.914, 0.8792, 0.5525], ["O", 0.4534, 0.0926, 0.46], ["O", 0.308, 0.8133, 0.6195], ["O", 0.5699, 0.0281, 0.2348], ["O", 0.0423, 0.0392, 0.3473], ["O", 0.4213, 0.4256, 0.3417], ["O", 0.056, 0.8941, 0.6218], ["O", 0.2819, 0.286, 0.617], ["O", 0.1149, 0.3657, 0.3244], ["O", 0.4841, 0.7788, 0.5318], ["O", 0.0958, 0.6932, 0.8595], ["O", 0.3343, 0.7896, 0.4441], ["O", 0.6585, 0.7548, 0.2608], ["O", 0.6864, 0.0914, 0.6969], ["Sc", 0.965, 0.8746, 0.7041], ["Sc", 0.7521, 0.2422, 0.7601], ["Sc", 0.5991, 0.6894, 0.5152], ["O", 0.7703, 0.0282, 0.303], ["O", 0.1308, 0.5737, 0.3952], ["Sc", 0.2646, 0.1218, 0.6727], ["Sc", 0.5135, 0.303, 0.3255], ["O", 0.36, 0.5154, 0.5296], ["O", 0.1715, 0.4055, 0.7361], ["O", 0.8804, 0.0239, 0.5895], ["Sc", 0.1195, 0.7699, 0.5856], ["Sc", 0.4451, 0.3979, 0.4426], ["H", 0.6815, 0.3879, 0.2344], ["H", 0.0855, 0.0661, 0.2149], ["H", 0.365, 0.5704, 0.2303], ["H", 0.4973, 0.0506, 0.227], ["H", 0.4447, 0.3761, 0.8817], ["H", 0.1902, 0.6968, 0.87], ["H", 0.2395, 0.3816, 0.8688], ["H", 0.0412, 0.6692, 0.8957]]}, "structure_after_r2scan": {"lattice_angstrom": [[10.97, 0.0, 0.0], [-5.485, 9.5, 0.0], [0.0, 0.0, 22.678]], "sites_fractional": [["W", 0.1968, 0.6417, 0.0529], ["S", 0.8642, 0.3101, 0.9827], ["S", 0.861, 0.3067, 0.122], ["W", 0.3615, 0.9746, 0.0508], ["S", 0.0285, 0.6406, 0.985], ["S", 0.0292, 0.6415, 0.1224], ["W", 0.1957, 0.141, 0.0531], ["S", 0.8631, 0.8083, 0.9829], ["S", 0.8616, 0.8079, 0.1216], ["W", 0.3615, 0.4741, 0.0526], ["S", 0.0299, 0.1421, 0.9831], ["S", 0.0284, 0.1419, 0.1215], ["W", 0.5304, 0.8088, 0.0526], ["S", 0.1958, 0.4751, 0.9837], ["S", 0.1953, 0.4748, 0.1222], ["W", 0.5284, 0.3109, 0.0517], ["S", 0.1932, 0.9745, 0.9829], ["S", 0.1982, 0.9743, 0.1216], ["W", 0.6961, 0.642, 0.0522], ["S", 0.3594, 0.3069, 0.9835], ["S", 0.3627, 0.3083, 0.1224], ["W", 0.8626, 0.9746, 0.052], ["S", 0.5282, 0.6408, 0.9833], ["S", 0.5292, 0.6413, 0.1217], ["W", 0.6975, 0.1421, 0.0513], ["S", 0.364, 0.8074, 0.9833], ["S", 0.3634, 0.8105, 0.1214], ["W", 0.8613, 0.4741, 0.0531], ["S", 0.5296, 0.1449, 0.9826], ["S", 0.5291, 0.1429, 0.1191], ["W", 0.0292, 0.8087, 0.0531], ["S", 0.6968, 0.4763, 0.9828], ["S", 0.6946, 0.4754, 0.1218], ["W", 0.029, 0.3087, 0.0524], ["S", 0.6965, 0.9741, 0.9825], ["S", 0.6976, 0.9763, 0.1211], ["Sc", 0.5898, 0.6282, 0.3377], ["Sc", 0.8654, 0.0958, 0.6734], ["Sc", 0.5802, 0.6031, 0.8309], ["Sc", 0.5533, 0.3926, 0.7379], ["O", 0.6372, 0.2995, 0.252], ["O", 0.7326, 0.3783, 0.5743], ["O", 0.8802, 0.1417, 0.7693], ["O", 0.7693, 0.8107, 0.3704], ["Sc", 0.8826, 0.602, 0.7637], ["Sc", 0.4548, 0.9465, 0.5174], ["Sc", 0.6173, 0.687, 0.6758], ["Sn", 0.9411, 0.4238, 0.5573], ["O", 0.3417, 0.945, 0.8637], ["Sc", 0.3256, 0.4344, 0.6829], ["O", 0.1818, 0.909, 0.3985], ["O", 0.6836, 0.5207, 0.3145], ["O", 0.9065, 0.6761, 0.5404], ["Sc", 0.7678, 0.5649, 0.612], ["Sc", 0.316, 0.6, 0.4568], ["O", 0.1641, 0.6476, 0.7329], ["O", 0.2837, 0.8369, 0.3057], ["O", 0.5011, 0.6096, 0.4312], ["O", 0.0503, 0.0871, 0.7028], ["Sc", 0.7699, 0.5168, 0.4756], ["O", 0.8565, 0.1594, 0.4268], ["O", 0.3371, 0.2762, 0.7303], ["Sn", 0.2509, 0.0631, 0.4665], ["O", 0.0095, 0.5617, 0.273], ["O", 0.5486, 0.4726, 0.6476], ["O", 0.5197, 0.8331, 0.3545], ["Sc", 0.1815, 0.3229, 0.5435], ["O", 0.426, 0.4394, 0.8713], ["O", 0.4683, 0.8519, 0.7702], ["O", 0.7142, 0.5408, 0.8081], ["O", 0.5105, 0.5579, 0.7491], ["Sc", 0.726, 0.19, 0.2919], ["O", 0.2239, 0.8939, 0.5185], ["Sc", 0.183, 0.6022, 0.3042], ["O", 0.3622, 0.6483, 0.2525], ["O", 0.1686, 0.4547, 0.6225], ["O", 0.0402, 0.9676, 0.2295], ["O", 0.9737, 0.2681, 0.5379], ["O", 0.3079, 0.2091, 0.4029], ["O", 0.1301, 0.6028, 0.5274], ["Sc", 0.5428, 0.8487, 0.2692], ["O", 0.9631, 0.7856, 0.314], ["Sn", 0.0441, 0.4639, 0.6869], ["O", 0.8873, 0.2877, 0.6506], ["O", 0.8068, 0.6558, 0.6922], ["Sc", 0.0941, 0.196, 0.782], ["O", 0.1777, 0.384, 0.4502], ["Sc", 0.6473, 0.2021, 0.6355], ["Sc", 0.8823, 0.5745, 0.3307], ["O", 0.1075, 0.3334, 0.8529], ["O", 0.8323, 0.3444, 0.3556], ["O", 0.8615, 0.3964, 0.4723], ["Sn", 0.0053, 0.3541, 0.4001], ["O", 0.266, 0.966, 0.7287], ["Sc", 0.7926, 0.0729, 0.5198], ["O", 0.9339, 0.4372, 0.7709], ["O", 0.6104, 0.3728, 0.4191], ["O", 0.7626, 0.8742, 0.4883], ["O", 0.4256, 0.6546, 0.6612], ["O", 0.565, 0.1326, 0.3492], ["O", 0.618, 0.8, 0.8461], ["O", 0.5688, 0.2603, 0.801], ["Sc", 0.9627, 0.8713, 0.4027], ["Sc", 0.1341, 0.5052, 0.808], ["Sc", 0.4036, 0.9295, 0.379], ["O", 0.7581, 0.8819, 0.7104], ["O", 0.595, 0.4957, 0.5186], ["Sn", 0.5093, 0.1293, 0.8639], ["O", 0.6387, 0.0776, 0.5674], ["Sc", 0.6681, 0.2162, 0.4272], ["Sc", 0.714, 0.9532, 0.395], ["O", 0.702, 0.3566, 0.7039], ["Sc", 0.1216, 0.7221, 0.4522], ["O", 0.312, 0.1572, 0.2887], ["O", 0.6533, 0.0826, 0.8419], ["O", 0.0427, 0.9851, 0.4815], ["Sc", 0.2109, 0.2435, 0.3358], ["O", 0.6143, 0.009, 0.4553], ["O", 0.1653, 0.0952, 0.8298], ["Sc", 0.6862, 0.9527, 0.7787], ["O", 0.9159, 0.6599, 0.4195], ["Sc", 0.1669, 0.9433, 0.3007], ["O", 0.9786, 0.5646, 0.6288], ["Sc", 0.4421, 0.8177, 0.8542], ["O", 0.716, 0.7253, 0.594], ["Sc", 0.3328, 0.8295, 0.7073], ["Sc", 0.4611, 0.3309, 0.58], ["O", 0.9831, 0.8119, 0.7735], ["Sc", 0.8644, 0.9025, 0.2869], ["Sc", 0.1732, 0.9324, 0.8089], ["Sc", 0.3192, 0.6464, 0.5896], ["O", 0.4458, 0.1685, 0.6272], ["O", 0.2669, 0.6456, 0.8631], ["O", 0.3192, 0.2482, 0.5122], ["Sc", 0.9089, 0.8809, 0.5523], ["O", 0.447, 0.0897, 0.4596], ["O", 0.2988, 0.8102, 0.62], ["O", 0.5767, 0.0328, 0.2316], ["O", 0.0412, 0.0401, 0.3452], ["O", 0.4206, 0.4252, 0.3427], ["O", 0.057, 0.8998, 0.6233], ["O", 0.27, 0.2799, 0.6188], ["O", 0.1169, 0.368, 0.3258], ["O", 0.4673, 0.7694, 0.5303], ["O", 0.0705, 0.6963, 0.851], ["O", 0.3303, 0.7907, 0.4444], ["O", 0.6585, 0.7569, 0.2624], ["O", 0.6641, 0.0823, 0.7048], ["Sc", 0.9415, 0.8716, 0.6987], ["Sc", 0.7478, 0.2437, 0.7645], ["Sc", 0.5918, 0.6876, 0.5176], ["O", 0.7667, 0.0282, 0.3047], ["O", 0.1259, 0.5745, 0.3953], ["Sc", 0.2553, 0.1142, 0.6722], ["Sc", 0.5126, 0.3031, 0.3251], ["O", 0.3561, 0.5116, 0.5343], ["O", 0.1592, 0.3965, 0.7385], ["O", 0.8773, 0.0232, 0.5932], ["Sc", 0.1126, 0.7689, 0.586], ["Sc", 0.4392, 0.3961, 0.443], ["H", 0.6885, 0.3979, 0.2415], ["H", 0.0943, 0.0626, 0.2151], ["H", 0.3789, 0.5773, 0.2359], ["H", 0.5046, 0.0571, 0.2254], ["H", 0.3763, 0.344, 0.8571], ["H", 0.1585, 0.6909, 0.8648], ["H", 0.1859, 0.3571, 0.8791], ["H", 0.0139, 0.6777, 0.8862]]}, "definitions": "The barrier for holes is the channel's valence edge less the insulator's, and that for electrons is the insulator's conduction edge less the channel's. By our own rule, the glass's valence edge passes over one filled level for every 20 anions, which in oxides usually puts it 0.2 to 0.7 eV under the highest, and with nitrogen can put it further. Its conduction edge passes over up to as many empty levels that are spread over fewer than ten atoms.", "run_times": ["r²SCAN and HSE06 on the channel in our DFT code, 2 runs (3 to 12 atoms): 22 to 28 s each on 16 vCPUs (AMD EPYC, Intel Xeon).", "melt, quench and vibrations of the glass with PET-MAD, 6 runs (107 atoms): 2,195 to 3,935 s each on 4 vCPUs (AMD EPYC).", "r²SCAN relaxation of the glass in our DFT code, 6 runs (107 atoms): 68 to 383 s each on 16 vCPUs (AMD EPYC).", "levels of the glass in our DFT code, once with HSE06 and twice with dielectric-dependent PBE0, 6 runs (107 atoms): 268 to 546 s each on 16 vCPUs (AMD EPYC, Intel Xeon).", "melt and quench of the film with PET-MAD, 16 runs (132 atoms): 838 to 2,862 s each on 4 vCPUs (AMD EPYC, Intel Xeon).", "relaxation of the sheet on the film with PET-MAD and D3, 16 runs (168 atoms): 431 to 943 s each on 4 vCPUs (AMD EPYC).", "r²SCAN+rVV10 relaxation of the stack in our DFT code, 16 runs (168 atoms): 78 to 245 s each on 16 vCPUs (AMD EPYC, Intel Xeon)."]}